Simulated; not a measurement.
{"material": "amorphous Lu₀.₈Hf₀.₂O₁.₆ on GaN", "family": "amorphous insulators on GaN and silicon carbide", "design": {"channel": "GaN", "host": "Lu", "guest": "Hf", "share": 0.2, "nitrogen": 0}, "what": "one cell of amorphous Lu₀.₈Hf₀.₂O₁.₆", "formula": "Hf8Lu32O64", "method": "Quenched from the melt with the learned potential PET-MAD, which also gave the vibrations, and relaxed with its cell in r²SCAN (our DFT code). The gap with vibrations is from one snapshot, so its difference from the gap at rest is noisy. A gap is at Γ. It passes over one filled level for every 20 anions, and up to as many empty ones that are spread over fewer than ten atoms. The optical permittivity is from r²SCAN in VASP.", "check_against_measurements": {"summary": "Barriers for holes were compared with 18 photoemission values from three groups, mostly of simple oxides on GaN. A change of insulator within one group's values was 0.63 eV off, against 1.03 eV for predicting no change, but among the metal oxides alone it was hardly better than predicting no change. Barriers for electrons failed the same check (1.6 eV off, no better than no change), and oxynitrides, the interface's own dipole and the other properties are unchecked.", "properties": {"barrier for holes": {"bar": "missed, with an error in a change of 0.63 eV, where 0.5 was allowed and predicting no change gives 1.03", "least_change_taken_as_resolved": "0.65 eV"}}, "failed": {"barrier for electrons": "an error in a change of 1.63 eV, against a bar of 0.50 and 1.60 for predicting no change"}}, "caveats": ["The hybrid's gaps of these glasses can miss those of real films by about 2 eV either way. Silica's is 9.9 eV against a measured 8.9 (Afanas'ev and Stesmans, 2000), and MgO's barriers on GaN are 2.3 eV for holes and 0.1 for electrons, against a measured 1.2 and 2.8 (Supardan and colleagues, 2019)."], "caution": "Some of these results are doubtful; see the notes after them.", "quench_ps": 14.4, "partly_crystallised": false, "density_g_cm3": 8.904, "optical_permittivity_zz": 3.603, "gap_ev": {"r2scan": 3.833, "hse06": 4.975, "dielectric_dependent_pbe0": 5.966, "dielectric_dependent_pbe0_with_vibrations": 5.749}, "cations": {"Hf": {"anions_around": 6.375, "median_bond_angstrom": 2.112}, "Lu": {"anions_around": 6.344, "median_bond_angstrom": 2.24}}, "largest_force_left_ev_angstrom": 0.05, "structure_from_learned_potential": {"lattice_angstrom": [[11.451, 0.0, 0.0], [0.0, 11.451, 0.0], [0.0, 0.0, 11.451]], "sites_fractional": [["Hf", 0.2725, 0.8447, 0.4561], ["Lu", 0.2734, 0.5798, 0.0792], ["O", 0.1947, 0.2262, 0.7613], ["Lu", 0.711, 0.2701, 0.6015], ["O", 0.8317, 0.5734, 0.8386], ["O", 0.0537, 0.5447, 0.5355], ["O", 0.0168, 0.4021, 0.8046], ["Lu", 0.0267, 0.6958, 0.2217], ["O", 0.6423, 0.0685, 0.885], ["Lu", 0.7645, 0.9918, 0.5627], ["Hf", 0.4832, 0.0792, 0.589], ["O", 0.9143, 0.6581, 0.0738], ["Lu", 0.0225, 0.926, 0.4228], ["Lu", 0.4162, 0.376, 0.6001], ["Hf", 0.1919, 0.1394, 0.6066], ["Lu", 0.5983, 0.0243, 0.0699], ["O", 0.0129, 0.6895, 0.7295], ["O", 0.6529, 0.4093, 0.2446], ["O", 0.9203, 0.8408, 0.8936], ["O", 0.8657, 0.1629, 0.6023], ["O", 0.4376, 0.2695, 0.282], ["Lu", 0.8237, 0.0218, 0.9102], ["Lu", 0.8016, 0.735, 0.4433], ["O", 0.7001, 0.8844, 0.4162], ["Lu", 0.7803, 0.7208, 0.9462], ["O", 0.3414, 0.745, 0.6567], ["O", 0.8446, 0.5887, 0.325], ["Lu", 0.2986, 0.1427, 0.3487], ["Lu", 0.9912, 0.2166, 0.7391], ["O", 0.3303, 0.2211, 0.5321], ["O", 0.3569, 0.461, 0.4361], ["O", 0.4, 0.353, 0.9089], ["O", 0.1295, 0.8402, 0.5701], ["O", 0.4426, 0.8056, 0.4449], ["Lu", 0.298, 0.9035, 0.7532], ["O", 0.4093, 0.4569, 0.1537], ["Lu", 0.4355, 0.637, 0.5103], ["Lu", 0.6056, 0.2071, 0.349], ["O", 0.8257, 0.954, 0.7348], ["O", 0.5871, 0.9454, 0.6282], ["O", 0.4515, 0.9234, 0.1274], ["O", 0.6552, 0.8316, 0.2033], ["Lu", 0.1629, 0.4798, 0.4086], ["Lu", 0.5007, 0.1947, 0.8584], ["O", 0.1443, 0.8225, 0.319], ["O", 0.9031, 0.8498, 0.5491], ["O", 0.6477, 0.1262, 0.512], ["Lu", 0.0637, 0.7134, 0.9212], ["O", 0.8857, 0.0559, 0.3774], ["O", 0.4707, 0.0799, 0.4097], ["O", 0.1498, 0.74, 0.0856], ["O", 0.567, 0.5836, 0.386], ["O", 0.9084, 0.8235, 0.3045], ["Lu", 0.9381, 0.525, 0.6774], ["O", 0.6444, 0.0614, 0.2496], ["Lu", 0.5756, 0.8947, 0.8061], ["Lu", 0.529, 0.7501, 0.0759], ["O", 0.5313, 0.2385, 0.6761], ["O", 0.0688, 0.2688, 0.5716], ["O", 0.3143, 0.9576, 0.3193], ["Lu", 0.1718, 0.6565, 0.6317], ["O", 0.2849, 0.4945, 0.685], ["O", 0.5749, 0.3614, 0.474], ["Lu", 0.3967, 0.6357, 0.8028], ["O", 0.8788, 0.1974, 0.8831], ["O", 0.6647, 0.6016, 0.0579], ["O", 0.7996, 0.3976, 0.6972], ["O", 0.2098, 0.2118, 0.1942], ["O", 0.5153, 0.5363, 0.6629], ["Hf", 0.7844, 0.945, 0.2532], ["Lu", 0.2752, 0.8585, 0.1669], ["Lu", 0.3486, 0.284, 0.0984], ["Lu", 0.5422, 0.4593, 0.0102], ["O", 0.0645, 0.039, 0.6922], ["O", 0.6543, 0.8583, 0.9715], ["O", 0.9041, 0.3934, 0.0809], ["O", 0.1299, 0.5317, 0.2307], ["O", 0.3103, 0.9923, 0.5758], ["O", 0.804, 0.3082, 0.4328], ["O", 0.3724, 0.709, 0.18], ["O", 0.6319, 0.6996, 0.8006], ["O", 0.2529, 0.6616, 0.4593], ["Lu", 0.7247, 0.477, 0.4208], ["Hf", 0.9586, 0.2148, 0.4443], ["Hf", 0.6791, 0.5456, 0.7381], ["Lu", 0.0731, 0.3541, 0.1615], ["O", 0.2183, 0.6002, 0.8865], ["O", 0.7661, 0.5927, 0.5774], ["O", 0.0447, 0.3344, 0.3453], ["O", 0.1402, 0.8535, 0.8269], ["O", 0.4174, 0.8168, 0.8688], ["O", 0.4425, 0.6025, 0.9771], ["Lu", 0.7991, 0.5254, 0.1581], ["Hf", 0.4837, 0.4428, 0.3111], ["O", 0.1211, 0.0924, 0.4389], ["O", 0.6525, 0.4155, 0.8695], ["Hf", 0.9889, 0.8747, 0.7172], ["Lu", 0.8476, 0.382, 0.9012], ["Lu", 0.5213, 0.9175, 0.3213], ["Lu", 0.2124, 0.4008, 0.8407], ["O", 0.4248, 0.0471, 0.7705], ["O", 0.8059, 0.006, 0.094], ["O", 0.1999, 0.3983, 0.0326], ["O", 0.4919, 0.1773, 0.0447]]}, "structure_after_r2scan": {"lattice_angstrom": [[11.352, -0.075, -0.135], [-0.075, 11.435, -0.004], [-0.135, -0.004, 11.569]], "sites_fractional": [["Hf", 0.2722, 0.8442, 0.4532], ["Lu", 0.2724, 0.5805, 0.0776], ["O", 0.1989, 0.2255, 0.7601], ["Lu", 0.7116, 0.2706, 0.5997], ["O", 0.8373, 0.5749, 0.8404], ["O", 0.0533, 0.5383, 0.5366], ["O", 0.0169, 0.3977, 0.803], ["Lu", 0.0258, 0.6941, 0.2239], ["O", 0.642, 0.0751, 0.8864], ["Lu", 0.764, 0.9911, 0.5638], ["Hf", 0.4838, 0.0782, 0.5869], ["O", 0.9128, 0.6585, 0.0753], ["Lu", 0.0203, 0.9228, 0.4262], ["Lu", 0.4171, 0.376, 0.5992], ["Hf", 0.1945, 0.1389, 0.6063], ["Lu", 0.5988, 0.0323, 0.0703], ["O", 0.0131, 0.6887, 0.7262], ["O", 0.6498, 0.4133, 0.2431], ["O", 0.921, 0.8396, 0.894], ["O", 0.8671, 0.1628, 0.6016], ["O", 0.433, 0.271, 0.2824], ["Lu", 0.8233, 0.0194, 0.9144], ["Lu", 0.7944, 0.7347, 0.4413], ["O", 0.6954, 0.8857, 0.4142], ["Lu", 0.7793, 0.7196, 0.9469], ["O", 0.3456, 0.7429, 0.658], ["O", 0.8476, 0.5884, 0.3244], ["Lu", 0.294, 0.1415, 0.3479], ["Lu", 0.995, 0.2097, 0.74], ["O", 0.3321, 0.2192, 0.5303], ["O", 0.3574, 0.4614, 0.4368], ["O", 0.3978, 0.3552, 0.9096], ["O", 0.1322, 0.8375, 0.569], ["O", 0.443, 0.8065, 0.4448], ["Lu", 0.2969, 0.9007, 0.7503], ["O", 0.407, 0.4593, 0.1563], ["Lu", 0.4372, 0.6379, 0.5106], ["Lu", 0.6032, 0.2069, 0.3497], ["O", 0.8294, 0.9595, 0.7364], ["O", 0.5884, 0.9459, 0.6306], ["O", 0.447, 0.932, 0.118], ["O", 0.6503, 0.8366, 0.1985], ["Lu", 0.1623, 0.4779, 0.4097], ["Lu", 0.5, 0.1992, 0.8565], ["O", 0.14, 0.8234, 0.319], ["O", 0.8995, 0.8473, 0.5516], ["O", 0.6469, 0.1249, 0.512], ["Lu", 0.0621, 0.7096, 0.9199], ["O", 0.8844, 0.0542, 0.3804], ["O", 0.4689, 0.0795, 0.4081], ["O", 0.1477, 0.7369, 0.086], ["O", 0.571, 0.5857, 0.3901], ["O", 0.9038, 0.8218, 0.3065], ["Lu", 0.9378, 0.5224, 0.6766], ["O", 0.6443, 0.064, 0.2501], ["Lu", 0.5748, 0.8984, 0.8065], ["Lu", 0.5251, 0.7575, 0.0658], ["O", 0.5332, 0.2394, 0.6757], ["O", 0.071, 0.2659, 0.5721], ["O", 0.3139, 0.956, 0.3157], ["Lu", 0.1719, 0.6551, 0.6305], ["O", 0.2866, 0.493, 0.6866], ["O", 0.5762, 0.362, 0.4734], ["Lu", 0.4011, 0.6324, 0.8027], ["O", 0.8855, 0.1942, 0.8842], ["O", 0.6633, 0.607, 0.0595], ["O", 0.7954, 0.3966, 0.7032], ["O", 0.2069, 0.2077, 0.1904], ["O", 0.5167, 0.5359, 0.6632], ["Hf", 0.7831, 0.9466, 0.2534], ["Lu", 0.2727, 0.862, 0.1622], ["Lu", 0.3474, 0.2838, 0.0997], ["Lu", 0.5433, 0.4586, 0.016], ["O", 0.0701, 0.0342, 0.6902], ["O", 0.6615, 0.866, 0.9689], ["O", 0.9005, 0.3928, 0.0816], ["O", 0.1275, 0.5296, 0.2324], ["O", 0.3122, 0.9897, 0.5727], ["O", 0.8042, 0.3069, 0.4323], ["O", 0.3745, 0.7162, 0.1766], ["O", 0.6309, 0.6987, 0.8026], ["O", 0.2516, 0.6604, 0.4587], ["Lu", 0.7296, 0.4765, 0.4208], ["Hf", 0.9586, 0.2126, 0.4448], ["Hf", 0.6804, 0.5443, 0.7411], ["Lu", 0.0713, 0.3521, 0.1615], ["O", 0.2178, 0.5988, 0.8857], ["O", 0.7681, 0.5894, 0.5787], ["O", 0.0477, 0.3284, 0.3444], ["O", 0.1416, 0.8519, 0.8288], ["O", 0.4195, 0.8164, 0.8709], ["O", 0.4408, 0.601, 0.979], ["Lu", 0.7981, 0.5258, 0.158], ["Hf", 0.4836, 0.4443, 0.3129], ["O", 0.1212, 0.0903, 0.4396], ["O", 0.6529, 0.4181, 0.8749], ["Hf", 0.9878, 0.8735, 0.7194], ["Lu", 0.8498, 0.3782, 0.9011], ["Lu", 0.5181, 0.9166, 0.3175], ["Lu", 0.2135, 0.4008, 0.8411], ["O", 0.4244, 0.0472, 0.7683], ["O", 0.8093, 0.0127, 0.0989], ["O", 0.197, 0.3983, 0.0333], ["O", 0.4997, 0.1903, 0.0448]]}, "notes_on_the_results": {"known_limit": "Against 12 measured cases on GaN and SiC, ten of this method's conduction edges were within about 0.8 eV, as often high as low. MgO's was about 3 eV too low, and that of an oxide of Al and Ti 1.5 eV too high. So a change in the barrier for electrons between insulators was no better than predicting none. "}, "run_times": ["r²SCAN and HSE06 on the channel's crystal in our DFT code (4 atoms): 11 s on 16 vCPUs (Intel Xeon).", "melt, quench and vibrations of the glass with PET-MAD, 6 runs (104 atoms): 2,492 to 2,646 s each on 4 vCPUs (AMD EPYC).", "r²SCAN relaxation of the glass in our DFT code, 6 runs (104 atoms): 141 to 782 s each on 16 vCPUs (AMD EPYC, Intel Xeon).", "levels of the glass in our DFT code, once with HSE06 and twice with dielectric-dependent PBE0, 6 runs (104 atoms): 577 to 1,160 s each on 16 vCPUs (AMD EPYC, Intel Xeon).", "melt and quench of the insulator on the channel with PET-MAD, 10 runs (281 atoms): 1,081 to 1,818 s each on 16 vCPUs (AMD EPYC).", "r²SCAN relaxation of the stack in our DFT code, 10 runs (371 atoms): 365 to 853 s each on 16 vCPUs (AMD EPYC, Intel Xeon)."]}